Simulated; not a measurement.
{"formula": "C10H8CdCl2N2", "space_group": "Pban", "property": "band gap", "method": {"name": "HSE06, without phonons or spin–orbit coupling, but for the values that name the coupling", "program": "dft", "known_error": "In our tests on 150 semiconductors to which it gave 1 to 4 eV, HSE06 missed the measured gap by 0.3 eV on average, and was up to about 1 eV too narrow in ionic ones."}, "notes": ["Coordinates of k are in the reciprocal axes of the conventional cell."], "values": {"band_gap_eV": 3.94, "gap_type": "indirect", "valence_top_at": "Γ", "conduction_bottom_at": "zone-boundary point k = (0, 0, 0.5)", "least_direct_gap_eV": 4.24, "least_direct_gap_at": "zone-boundary point k = (0, 0, 0.5)", "band_gap_with_spin_orbit_eV": 3.93}, "structure": {"origin_choice": 2, "cell": {"a": 11.729, "b": 12.008, "c": 3.721}, "sites": [["N", "4g", 0.0506, 0.25, 0], ["H", "8m", 0.0429, 0.0869, 0.1677], ["H", "8m", 0.1686, 0.5783, 0.1708], ["Cd", "2a", 0.25, 0.25, 0], ["C", "4g", 0.6872, 0.25, 0], ["C", "8m", 0.0079, 0.6585, 0.0904], ["C", "8m", 0.1258, 0.6545, 0.0914], ["Cl", "4j", 0.25, 0.094, 0.5]], "relaxed_in": "r²SCAN+rVV10", "starting_structure": "a measured one from the Crystallography Open Database"}, "ground_state": {"method": "r²SCAN+rVV10", "program": "dft", "energy_above_hull_meV_per_atom": 189, "band_gap_eV": 3.03, "magnetic_order": "none"}, "notes_on_the_results": {"notes": ["The gap with spin–orbit coupling is HSE06's, less the 0.01 eV that the coupling takes from the gap in r²SCAN on this structure."]}, "run_times": {"this_property": ["HSE06 single point with band energies (46 atoms, 12 k-points, bands at 4 k-points): 36 s on 16 vCPUs (AMD EPYC).", "r²SCAN single point (46 atoms, 20 k-points): 20 s on 4 vCPUs (AMD EPYC).", "r²SCAN single point (46 atoms, 90 k-points): 13 s on 16 vCPUs (AMD EPYC).", "r²SCAN single point with band energies, 2 runs (46 atoms, 20 k-points): 6 s (bands at 8 k-points) and 17 s (bands at 59 k-points) on 16 vCPUs (AMD EPYC).", "r²SCAN+SOC single point with band energies (46 atoms, 20 k-points, with a search for the band edges over many further k-points): 30 s on 16 vCPUs (AMD EPYC).", "Together these used 29 vCPU-minutes.", "Of these, the runs added for a study of the band edges with spin–orbit coupling (methods run: r²SCAN, r²SCAN+SOC) used 19 vCPU-minutes.", "A calculation may also rest on runs that weren't added for it."]}}